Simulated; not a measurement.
{"formula": "Ca2Pt2Cd", "space_group": "Immm", "property": "electric field gradients and quadrupole couplings", "method": {"name": "r²SCAN", "program": "dft", "known_error": "These runs use's own PAW data, which differ from the ground state's."}, "notes": ["The gradients are for atoms at rest. Vzz is the tensor's principal value of largest size. A coupling is the size of eQVzz/h, for the isotope's tabulated quadrupole moment Q (Stone, IAEA, INDC(NDS)-0833, 2021).", "Spin–orbit coupling is left out, which can move the gradients at and beside Pt. In our tests it moved some heavy elements' by next to nothing, and Bi's in Bi₂Se₃ by over half.", "We haven't compared a gradient at Pt with measurement, so the known error doesn't cover it."], "caution": "Some of these results are doubtful; see the notes after them.", "values": {"sites": {"Ca": {"Vzz_1e21_V_per_m2": -2.38, "asymmetry": 0.72, "isotope": "43Ca", "quadrupole_coupling_size_MHz": 2.35, "highest_NQR_line_MHz": 0.475}, "Pt": {"Vzz_1e21_V_per_m2": -28.6, "asymmetry": 0.93, "Vzz_axis": "along b (towards a neighbouring Pt)"}, "Cd": {"Vzz_1e21_V_per_m2": 18.6, "asymmetry": 0.64}}}, "structure": {"cell": {"a": 4.442, "b": 5.88, "c": 8.524}, "sites": [["Ca", "4i", 0, 0, 0.2987], ["Pt", "4g", 0, 0.2745, 0], ["Cd", "2b", 0, 0.5, 0.5]], "relaxed_in": "r²SCAN", "starting_structure": "a calculated one from the Materials Project"}, "ground_state": {"method": "r²SCAN", "program": "dft", "energy_above_hull_meV_per_atom": 0, "magnetic_order": "none"}, "notes_on_the_results": {"notes": ["By Löwdin's projections in the DFT code, Pt's d orbitals hold 9.23 electrons, and dxy + dx²−y² − (dxz + dyz)/2 − dz² is +0.11, with z along the axis of Vzz. These counts move charge from anions to cations, so they compare only between sites with like neighbours, and to about 0.03 electron. A positive imbalance makes Vzz more positive, but uneven p orbitals, which aren't counted, often outweigh it.", "The gradient at Pt is what is left of large parts that cancel.", "At Ca and Cd, a coarser mesh of k-points may change the gradient by up to a quarter, or by 0.04 × 10²¹ V/m² where it is small.", "Where the asymmetry is near 1, Vzz's sign and axis say little."]}, "run_times": {"this_property": ["r²SCAN single point with electric field gradients (5 atoms, 4,000 k-points): 2.1 min on 4 vCPUs (Intel Xeon).", "r²SCAN single point with electric field gradients on a coarser k-mesh as a check (5 atoms, 1,728 k-points): 47 s on 4 vCPUs (Intel Xeon).", "r²SCAN single point (5 atoms, 864 k-points): 13 s on 4 vCPUs (AMD EPYC).", "Together these used 12 vCPU-minutes."]}}